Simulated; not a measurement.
{"formula": "Zr3Sn2Se8", "space_group": "C2/m", "property": "point defect", "of": {"defect": "F on Se's site", "site": ["Se", "4i", 0.3835, 0, 0.5614]}, "method": {"name": "r²SCAN+rVV10 supercell at one k-point, searched from several starting structures in PBEsol, corrected for its size, and set against HSE06's band edges", "program": "VASP 6.6.1, with our DFT code for the band edges and the permittivity, and pydefect 0.10.1 for the correction"}, "notes": ["Only the nearest neighbours are listed, so longer bonds may be left out."], "caution": "Some of these results are doubtful; see the notes after them.", "structure": {"cell": {"a": 14.494, "b": 7.68, "c": 6.749, "beta": 107.25}, "sites": [["Zr", "2a", 0, 0, 0], ["Zr", "4h", 0, 0.2623, 0.5], ["Sn", "4i", 0.2513, 0, 0.8341], ["Se", "4i", 0.1093, 0, 0.3982], ["Se", "4i", 0.3835, 0, 0.5614], ["Se", "8j", 0.1119, 0.2426, 0.9013]], "relaxed_in": "r²SCAN+rVV10", "starting_structure": "a calculated one from the Alexandria database"}, "values": {"host_band_gap_eV": 0.9, "stable_charges": [1, 0], "transition_levels": [{"charges": "+1/0", "above_valence_band_eV": 0.9, "below_conduction_band_eV": 0.0, "kind": "shallow donor"}], "formation_energy_with_fermi_level_at_valence_band_top_eV": {"+1": -0.11, "0": 0.78}, "formation_energy_with_fermi_level_in_mid_gap_eV": 0.34, "growth_for_these_energies": {"favours_the_defect": "most", "chemical_potentials_from_elements_at_0_K_eV": {"F": -4.42, "Se": -0.97}, "in_equilibrium_with": ["the phases into which the crystal would decompose, in its place", "elemental Sn", "solid ZrSe₂ from the Materials Project", "solid ZrSnSe₃ (structure by analogy)", "solid ZrF₄ from the Materials Project"]}}, "ground_state": {"method": "r²SCAN+rVV10", "program": "our DFT code", "energy_above_hull_meV_per_atom": 82, "magnetic_order": "none"}, "notes_on_the_results": {"notes": ["Charges from +1 to −1 were calculated, in a supercell of 52 atoms whose images lie 10.2 Å apart. There, at one mean-value k-point, away from Γ, VASP relaxed twelve defect structures with PBEsol, and then, with r²SCAN+rVV10, the best at each charge that the defect held. A relaxation stops, often at its first step in the second functional, once it is predicted to gain under 4 meV more in the first or 8 meV in the second, and that gain is counted. One that runs out of steps may have up to 50 meV left. The size correction (after Kumagai and Oba) uses a static permittivity of 35 to 97 by axis. Of three sites it is on the one that is lowest at a charge of +1, by 0.28 and 0.74 eV in PBEsol. Its other charges were started only there, and on another site its levels may differ.", "Aligned by the mean electrostatic potential, HSE06's valence-band top lies 0.14 eV below r²SCAN+rVV10's, and its conduction-band bottom 0.17 eV above r²SCAN+rVV10's, whose gap is 0.59 eV with the supercell's settings. These values leave out spin–orbit coupling, which hardly changes the ground state's gap. Unless it is said below, a deep level stays put while those edges move, so its depth changes by that edge's shift.", "The level (+1/0) is shallow: no deeper state of its electron was found by a search that began in PBEsol, and a hydrogen-like model with a calculated band mass of 0.4 free-electron masses binds it by under 0.01 eV.", "At a charge of +1, it has 2 Zr at 2.16 Å, where Se had 2 Zr at 2.60 Å and 1 Sn at 3.03 Å (of which 1 Sn is now 3.78 Å away), and lies 0.8 Å off the site.", "These energies put the crystal 82 meV per atom above its competing phases of other formulas, so it is taken as level with them, which narrows the chemical potentials' range or fixes them.", "At a charge of −1 the extra electrons spread widely from each of the search's usual starting structures that settled in PBEsol, whose conduction band lies too low. So four distorted starting structures were relaxed again at a k-point where that band lies 0.22 eV higher. None gave a settled structure with those electrons localised in the gap. A DX centre isn't ruled out.", "F₂ is taken as no richer than at 1000 K and 1 bar, and all else is at 0 K. With the Fermi level less than 0.11 eV above the valence-band top its energy is below zero, so it would form until it had pushed the Fermi level back. No growth is in equilibrium with so unstable a crystal. Its own atoms' chemical potentials are on average 0.08 eV higher than those that are used, and one element's may be many times that, which would shift the formation energies, but not the levels.", "The remaining notes are on the crystal's structure and ground state.", "At its size, the gap in r²SCAN+rVV10 is typically 20 to 40% too narrow, by our tests, and can be under half the real one."], "on_the_method": {"known_error": "Twenty donors' levels were 0.15 eV from measured ones on average, but the seven deeper than 0.1 eV were 0.4 off and the worst 1.4; formation energies were 0.5 eV off for Schottky and Frenkel pairs, nearly all in halides, and a like calculation of neutral oxygen vacancies was 0.8 eV off."}}, "run_times": {"this_property": ["Our DFT code, r²SCAN single point, 2 runs (13 atoms): 13 s (30 k-points) and 20 s (120 k-points) on 4 vCPUs (Intel Xeon).", "Our DFT code, r²SCAN single point with band energies, 2 runs (13 atoms, 72 k-points): 12 s (bands at 37 k-points) and 16 s (bands at 117 k-points) on 16 vCPUs (AMD EPYC).", "Our DFT code, r²SCAN single point with band energies, 2 runs (13 atoms): 17 s (60 k-points, bands at 4 k-points) and 19 s (72 k-points, bands at 17 k-points) on 4 vCPUs.", "Our DFT code, HSE06 single point with band energies (13 atoms, 48 k-points, bands at 3 k-points): 7.1 min on 16 vCPUs (Intel Xeon).", "Our DFT code, r²SCAN DFPT Γ-point phonons, permittivity and Born charges with their ground state (13 atoms, 72 k-points, 252-point k-mesh for the density and further k-points of its own for the field's response): 5.4 min on 16 vCPUs (Intel Xeon).", "pydefect, finite-size charge corrections, 11 runs: 2 to 3 s each on 4 vCPUs, summing to 25 s.", "Its runs, timed or not, include those on the perfect crystal, and any on an element, but not those behind its hull of competing phases."]}}